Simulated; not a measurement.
{"formula": "Tc3Se4Cl", "space_group": "P-1", "property": "refractive index and optical absorption", "method": {"name": "r²SCAN+rVV10 by independent particles, moved to HSE06's gap, without excitons, local fields, phonons or spin–orbit coupling", "program": "dft", "known_error": "In our tests on 54 crystals with direct gaps over 1.2 eV, it missed the refractive index measured below the gap by 3% on average, while Abbe numbers were about a quarter too high, and absorption near the edge was often only half the measured."}, "notes": ["Local fields would lower the index and the absorption most for light polarised perpendicular to its layers. In our tests on four layered semiconductors, that index less the one within the layers was 0.2 to 0.6 too high, so a large birefringence may be half the real one, and a small one many times too small or of the wrong sign.", "The onsets share the error of HSE06's gap. We have no test on such crystals, and in our tests on other compounds of early transition metals HSE06 was usually wider than the measured gap, mostly an edge of absorption, by 0.4 to 1.0 eV."], "caution": "Some of these results are doubtful; see the notes after them.", "structure": {"cell": {"a": 6.595, "b": 6.636, "c": 8.755, "alpha": 76.71, "beta": 69.88, "gamma": 86.34}, "sites": [["Tc", "2i", 0.1074, 0.247, 0.4631], ["Tc", "2i", 0.1596, 0.6285, 0.2812], ["Tc", "2i", 0.2237, 0.5382, 0.5701], ["Se", "2i", 0.0444, 0.3394, 0.1893], ["Se", "2i", 0.1678, 0.1747, 0.7368], ["Se", "2i", 0.2814, 0.8987, 0.3928], ["Se", "2i", 0.4747, 0.4104, 0.3124], ["Cl", "2i", 0.3594, 0.7915, 0.0047]], "relaxed_in": "r²SCAN+rVV10", "starting_structure": "a guess, made by putting other elements into another crystal's structure, and relaxing or resizing it with learned potentials"}, "values": {"refractive_index_at_long_wavelengths": 3.71, "electronic_permittivity": 13.8, "refractive_index_at_589_nm": 4.15, "refractive_index_at_589_nm_by_polarisation": {"at 12° from c": 3.84, "at 24° from b": 4.22, "nearly perpendicular to the bc plane": 4.39}, "birefringence_at_long_wavelengths": 0.363, "birefringence_at_589_nm": 0.552, "abbe_number": null, "onset_of_direct_absorption_at_1_per_μm_eV": 1.16, "onset_above_band_gap_eV": 0.04, "onset_of_direct_absorption_at_10_per_μm_eV": 1.48, "direct_absorption_at_589_nm_per_μm": 22, "efficiency_of_an_ideal_solar_cell_0.5_μm_thick_by_direct_absorption_percent": 31.7}, "ground_state": {"method": "r²SCAN+rVV10", "program": "dft", "energy_above_hull_meV_per_atom": 0, "magnetic_order": "none"}, "notes_on_the_results": {"notes": ["Every transition is moved up by 0.38 eV, which makes the least direct gap 1.13 eV, as in HSE06. That is also its band gap, to within 0.02 eV.", "The transition across r²SCAN+rVV10's least direct gap, at Γ, is weak: its Kane energy 2|p|²/m is 0.66 eV, as a mean over polarisations. The first transition at that point whose mean Kane energy is 1 eV or more lies 1.87 eV higher.", "Some polarisation reaches 1 per μm at 1.13 eV, and at 1.52 eV all of them do, a spread of 0.39 eV. The first polarisation lies at 40° from b and the last at 42° from c, 87° apart.", "Up to 8 eV, the mean ε₂, smoothed by 0.1 eV, has a peak of 16 at 3.2 eV.", "Light of 589 nm lies above the direct gap, so the index there is the real part of a complex one, which we haven't tested and which can change fast with the wavelength. The mean index doesn't rise from 656 nm to 486, where it is 4.39 and 4.25, so it has no Abbe number.", "Sunlight (AM1.5G) offers 43.8 mA/cm² above the band gap of 1.12 eV, of which a film 500 nm thick on a mirror, with no reflection at its front, absorbs 41.7. With only the radiative loss of a perfect absorber with that gap, a film's efficiency would be 31.7%.", "Spin–orbit coupling, which is left out, narrows the band gap by 0.06 eV, and may move the onsets by as much.", "The remaining notes are on the crystal's structure and ground state.", "At its size, the gap in r²SCAN+rVV10 is typically 20 to 40% too narrow, by our tests, and can be under half the real one."]}, "run_times": {"this_property": ["HSE06 single point with band energies (16 atoms, 48 k-points, bands at 5 k-points): 33 s on 32 vCPUs (Intel Xeon).", "HSE06 single point (16 atoms, 48 k-points): 36 s on 32 vCPUs (Intel Xeon).", "r²SCAN+rVV10 single point with independent-particle optics (16 atoms, 112 k-points, 212 bands, k·p interpolation between the k-points): 3.9 min on 16 vCPUs (Intel Xeon).", "r²SCAN+rVV10 single point with independent-particle optics (16 atoms, 112 k-points, 1 k-point for the optics, 54 empty bands): 59 s on 16 vCPUs (Intel Xeon).", "Together these used 1.9 vCPU-hours."]}}